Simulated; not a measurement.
{"material": "amorphous SiO₂/largely crystalline HfO₂ with an oxide layer of Rb, at 10.9×10¹⁴ cations/cm²", "family": "thinner and thicker dipole layers between amorphous silica and largely crystalline hafnia", "design": {"dopant": "Rb", "codopant": null, "share": 50, "cations": 12}, "added_cations_1e14_per_cm2": {"Rb": 10.88}, "method": "Learned potentials made this structure. NEP89 quenched the two films, and PET-MAD relaxed them, and then, with every mass set to 25 u, melted the middle of the stack at 5000 K, held it at 3200 K for 4.5 ps, cooled it to 1400 K in 9 ps and then to 100 K, and relaxed it. r²SCAN at 500 eV (PAW, Γ point, dipole correction) then relaxed it for up to 12 steps, towards 0.12 eV/Å. Atoms tagged 0 stayed where the potentials put them, and those tagged 2 moved as one body. The undoped stacks' and crystalline oxides' values were calculated beforehand in the DFT code, with the same PAW files. A threshold shift is the vacuum step of a blank, which is the same stack with a layer of HfO₂, less this stack's. The blank's layer has as many cations as this one. What HSE06 adds to the blank is taken from a blank with eight. No cell was tested for whether bonds still join the silica to the hafnia.", "check_against_measurements": "At this dose the method failed its check. With La, Al and Y, mean shifts from the blank were 0.37 V off, where predicting no shift gives 0.29, though the three came out in the measured order. From the stack with no layer, which wasn't the check's zero, they were 0.20 V off. The measured values were interpolated or scaled from other doses, and the other elements and quantities are unchecked at this one. No measured shift was compared for Rb.", "limits": "There is no silicon channel, gate metal or fixed charge, and the layer was put at the interface by hand. The potentials have no explicit long-range electrostatics. PET-MAD's energies favour large dipoles more than r²SCAN's do, so it probably exaggerates differences between layers. The slab's free faces can set its gap. The melt's height is fixed by an assumed volume for each oxide, which the added thickness mostly repeats.", "note": "This is one small glass. Its step scatters from glass to glass by 0.6 to 1.2 V, depending on the layer, so only the mean of many is a prediction. A state's shares are as the DFT code divides it among the atoms, and another division would give other shares.", "zero_of_the_shifts": "The blank only adds HfO₂ to HfO₂, which should shift nothing, yet its vacuum step lies 0.41 ± 0.05 V from that of the stack with no layer, for an unknown cause. So the zero of these shifts is unsure by about that much, and those from the blank were mostly more negative than the measured ones.", "threshold_shift_of_all_cells_V": {"mean": -2.973, "standard_error": 0.124, "cells": 98, "mean_from_the_stack_with_no_layer": -2.576}, "r2SCAN": {"vacuum_step_hafnia_less_silica_eV": -0.245, "slab_gap_eV": 3.687, "highest_filled_state_shares": {"Si": 0.0, "O": 0.92, "Hf": 0.05, "Rb": 0.03}, "lowest_empty_state_shares": {"Si": 0.16, "O": 0.58, "Hf": 0.02, "Rb": 0.24}, "threshold_shift_V": -1.258, "largest_force_left_eV_per_angstrom": 0.876, "dopants": {"Rb": {"effective_coordination_number": 5.05, "oxygen_bond_angstrom": 2.861, "share_of_its_oxygens_on_Si": 0.59, "share_of_its_oxygens_on_Hf": 0.41}}, "Si_O_Si_bridges": 45, "oxygens_on_one_Si": 6, "O_O_bonds": 0}, "structure_from_the_learned_potentials": {"cell_angstrom": [10.5, 10.5, 31.0], "elements": "Si O O Si O O Si O O O O O O O O O O O Si Si O Si O O O O Si Si O O Si O O Si Si O Si O Si Si O O O O Si Si O O O O O O O Si Si O O O Si Si Si O O Si O O O Si O O O Si O O O O Hf O O O O Hf O O O O Hf O O O O O O Hf O Hf O O Hf O O O O Hf Hf Hf Hf Hf O Hf Hf Hf Hf O Hf Hf Hf O Hf O O O O Hf O Hf O O O O O O O O O O Hf O O Hf O Hf O O Rb Rb Rb Rb O O O O Rb Rb O Rb Rb Rb O Rb Rb Rb", "tags": "001001101000110110010000100110111011001001111000011011011100100101110101111211211112112222121222212212221121211121221122111221112212122211222112111111111111111111", "positions_angstrom": [[9.808, 4.388, 6.14], [6.827, 3.411, 7.933], [9.449, 5.766, 12.969], [0.954, 9.727, 6.587], [6.502, 7.398, 5.591], [4.647, 7.074, 10.231], [3.002, 4.503, 9.324], [2.878, 5.903, 8.495], [8.48, 7.868, 9.89], [0.759, 0.532, 5.601], [5.803, 4.938, 6.143], [9.678, 7.114, 7.595], [8.073, 3.728, 11.966], [5.826, 2.877, 12.976], [9.866, 4.404, 7.754], [2.863, 8.362, 9.12], [10.196, 0.932, 12.184], [4.779, 7.23, 7.428], [6.358, 0.833, 6.575], [8.783, 0.299, 12.762], [8.28, 4.0, 5.745], [10.03, 7.358, 6.032], [0.396, 3.266, 5.647], [7.738, 0.859, 7.474], [6.187, 4.983, 10.106], [0.888, 8.255, 5.906], [6.811, 3.658, 6.337], [9.375, 9.134, 10.445], [2.534, 9.832, 11.316], [4.859, 0.7, 7.291], [10.415, 3.998, 9.226], [2.303, 7.233, 11.446], [4.919, 0.78, 14.482], [3.263, 0.778, 7.725], [5.896, 3.714, 9.279], [3.234, 4.882, 10.9], [3.914, 7.117, 8.771], [10.159, 9.804, 7.609], [4.522, 1.89, 13.411], [6.037, 6.415, 6.786], [4.265, 3.652, 8.752], [0.13, 3.504, 12.357], [6.276, 2.41, 10.282], [1.531, 3.859, 9.143], [3.74, 6.348, 11.451], [0.844, 1.93, 6.452], [7.196, 6.24, 7.945], [6.655, 10.052, 5.594], [10.175, 5.834, 5.465], [1.833, 1.89, 11.173], [9.837, 5.057, 10.344], [2.39, 1.992, 7.015], [0.423, 8.745, 10.322], [3.011, 0.84, 10.923], [7.415, 8.677, 5.988], [8.793, 9.322, 11.956], [10.012, 2.58, 10.011], [3.365, 0.849, 9.341], [9.21, 0.554, 8.121], [8.287, 7.394, 8.363], [0.283, 2.201, 11.394], [6.299, 2.237, 5.73], [8.869, 8.301, 5.344], [2.021, 8.514, 10.505], [10.222, 1.77, 7.651], [7.553, 1.134, 12.106], [3.26, 2.744, 13.866], [6.899, 2.612, 11.781], [7.6, 8.695, 7.63], [8.975, 0.023, 9.655], [2.43, 9.941, 7.255], [9.468, 4.618, 11.91], [6.538, 7.642, 21.136], [9.413, 7.64, 21.212], [0.635, 5.958, 19.776], [6.209, 9.004, 25.645], [4.509, 6.546, 21.48], [4.817, 5.865, 19.548], [2.711, 9.006, 25.647], [9.78, 5.183, 22.002], [5.632, 8.527, 18.425], [7.999, 6.348, 21.537], [6.006, 3.479, 18.115], [4.456, 6.601, 23.642], [1.151, 3.23, 20.874], [2.728, 8.534, 18.25], [4.454, 2.603, 25.219], [9.708, 6.565, 25.604], [0.958, 9.325, 23.834], [2.708, 3.751, 25.656], [7.605, 10.367, 19.799], [6.205, 1.31, 25.59], [2.733, 0.529, 21.9], [2.708, 10.44, 24.113], [0.95, 1.355, 23.634], [6.21, 10.441, 24.117], [4.454, 1.35, 23.633], [1.443, 8.575, 20.973], [9.709, 10.445, 24.12], [9.709, 9.008, 25.651], [9.749, 0.185, 22.027], [4.459, 9.323, 23.828], [7.958, 1.354, 23.637], [4.46, 7.857, 25.223], [0.833, 1.363, 21.368], [7.979, 1.024, 21.364], [0.955, 2.603, 25.224], [0.778, 6.876, 21.557], [6.203, 3.752, 25.646], [0.812, 5.845, 17.817], [10.0, 4.081, 20.132], [4.16, 7.097, 17.952], [7.961, 7.857, 25.224], [6.137, 0.059, 22.014], [6.206, 5.191, 24.123], [2.706, 5.192, 24.129], [5.948, 9.281, 20.19], [4.21, 3.226, 20.631], [0.958, 7.859, 25.228], [9.706, 1.312, 25.594], [7.989, 4.969, 20.008], [4.118, 8.405, 20.895], [6.102, 5.272, 21.999], [9.708, 5.195, 24.13], [7.961, 6.603, 23.641], [2.72, 9.622, 19.927], [10.406, 4.091, 18.097], [6.552, 2.438, 21.092], [7.959, 4.077, 23.836], [7.962, 9.326, 23.831], [2.681, 5.861, 21.946], [2.708, 6.564, 25.6], [9.338, 2.226, 20.493], [2.704, 1.31, 25.584], [0.957, 4.078, 23.842], [6.211, 6.561, 25.594], [5.964, 4.039, 19.922], [10.167, 6.984, 16.816], [4.453, 4.074, 23.831], [7.956, 2.605, 25.223], [9.705, 3.754, 25.656], [4.612, 1.536, 21.491], [1.341, 0.574, 19.614], [0.954, 6.606, 23.646], [5.293, 8.612, 14.375], [6.025, 0.806, 17.31], [1.886, 0.453, 14.384], [9.898, 9.175, 18.955], [4.39, 6.4, 12.866], [4.493, 0.345, 19.837], [2.688, 5.695, 17.283], [8.85, 0.164, 14.319], [6.029, 10.111, 9.983], [2.692, 2.898, 18.495], [5.113, 6.864, 16.339], [8.707, 2.958, 15.138], [9.94, 7.96, 14.375], [6.96, 6.547, 11.938], [4.244, 1.138, 11.892], [4.881, 4.362, 15.586], [1.966, 5.083, 13.79], [7.552, 6.479, 17.662]]}, "structure_after_r2SCAN": {"cell_angstrom": [10.5, 10.5, 31.0], "elements": "Si O O Si O O Si O O O O O O O O O O O Si Si O Si O O O O Si Si O O Si O O Si Si O Si O Si Si O O O O Si Si O O O O O O O Si Si O O O Si Si Si O O Si O O O Si O O O Si O O O O Hf O O O O Hf O O O O Hf O O O O O O Hf O Hf O O Hf O O O O Hf Hf Hf Hf Hf O Hf Hf Hf Hf O Hf Hf Hf O Hf O O O O Hf O Hf O O O O O O O O O O Hf O O Hf O Hf O O Rb Rb Rb Rb O O O O Rb Rb O Rb Rb Rb O Rb Rb Rb", "tags": "001001101000110110010000100110111011001001111000011011011100100101110101111211211112112222121222212212221121211121221122111221112212122211222112111111111111111111", "positions_angstrom": [[9.808, 4.388, 6.14], [6.827, 3.411, 7.933], [9.537, 5.87, 12.895], [0.954, 9.727, 6.587], [6.502, 7.398, 5.591], [4.624, 7.07, 10.239], [2.991, 4.494, 9.305], [2.878, 5.903, 8.495], [8.463, 7.862, 9.894], [0.759, 0.532, 5.601], [5.803, 4.938, 6.143], [9.678, 7.114, 7.595], [8.076, 3.847, 11.922], [5.861, 2.84, 12.908], [9.866, 4.404, 7.754], [2.861, 8.364, 9.099], [10.312, 0.869, 12.103], [4.779, 7.23, 7.428], [6.358, 0.833, 6.575], [8.907, 0.333, 12.772], [8.28, 4.0, 5.745], [10.03, 7.358, 6.032], [0.396, 3.266, 5.647], [7.738, 0.859, 7.474], [6.159, 5.021, 10.092], [0.888, 8.255, 5.906], [6.811, 3.658, 6.337], [9.362, 9.14, 10.431], [2.486, 9.866, 11.278], [4.859, 0.7, 7.291], [10.429, 3.996, 9.222], [2.303, 7.262, 11.441], [4.988, 0.66, 14.331], [3.263, 0.778, 7.725], [5.906, 3.724, 9.289], [3.183, 4.873, 10.88], [3.914, 7.117, 8.771], [10.159, 9.804, 7.609], [4.591, 1.841, 13.35], [6.037, 6.415, 6.786], [4.265, 3.652, 8.752], [0.113, 3.499, 12.352], [6.352, 2.441, 10.274], [1.538, 3.841, 9.071], [3.715, 6.32, 11.439], [0.844, 1.93, 6.452], [7.196, 6.24, 7.945], [6.655, 10.052, 5.594], [10.175, 5.834, 5.465], [1.885, 1.982, 11.148], [9.899, 5.068, 10.332], [2.39, 1.992, 7.015], [0.408, 8.717, 10.3], [2.999, 0.87, 10.905], [7.415, 8.677, 5.988], [8.792, 9.356, 11.935], [10.042, 2.58, 10.002], [3.361, 0.845, 9.326], [9.21, 0.554, 8.121], [8.287, 7.394, 8.363], [0.317, 2.21, 11.393], [6.299, 2.237, 5.73], [8.869, 8.301, 5.344], [2.017, 8.53, 10.476], [10.222, 1.77, 7.651], [7.706, 1.211, 12.116], [3.415, 2.744, 13.933], [6.994, 2.649, 11.772], [7.6, 8.695, 7.63], [8.963, 0.02, 9.638], [2.43, 9.941, 7.255], [9.502, 4.653, 11.911], [7.808, 8.0, 20.627], [10.753, 7.942, 20.503], [1.859, 6.262, 19.0], [7.553, 9.252, 24.829], [5.872, 6.793, 20.683], [6.272, 6.063, 18.792], [4.055, 9.255, 24.831], [11.103, 5.452, 21.192], [7.324, 8.587, 17.716], [9.314, 6.642, 20.73], [7.448, 3.672, 17.318], [5.8, 6.85, 22.827], [2.462, 3.464, 20.134], [4.358, 9.082, 17.207], [5.798, 2.852, 24.403], [11.051, 6.814, 24.788], [2.302, 9.574, 23.018], [4.052, 4.0, 24.84], [8.941, 10.676, 18.986], [7.549, 1.559, 24.774], [4.073, 0.749, 21.018], [4.052, 10.689, 23.298], [2.294, 1.604, 22.818], [7.554, 10.69, 23.301], [5.798, 1.599, 22.817], [2.795, 8.802, 19.97], [11.053, 10.694, 23.304], [11.053, 9.257, 24.836], [11.102, 0.46, 21.198], [5.803, 9.572, 23.012], [9.302, 1.603, 22.822], [5.803, 8.106, 24.408], [2.186, 1.578, 20.534], [9.323, 1.304, 20.582], [2.299, 2.852, 24.408], [2.124, 7.186, 20.771], [7.546, 4.001, 24.831], [2.198, 6.089, 17.088], [11.341, 4.356, 19.394], [5.654, 7.421, 17.276], [9.304, 8.106, 24.408], [7.494, 0.318, 21.206], [7.55, 5.44, 23.307], [4.05, 5.441, 23.313], [7.342, 9.524, 19.413], [5.565, 3.452, 19.792], [2.302, 8.108, 24.413], [11.05, 1.561, 24.778], [9.35, 5.288, 19.171], [5.439, 8.524, 19.77], [7.466, 5.506, 21.181], [11.052, 5.444, 23.314], [9.305, 6.852, 22.826], [4.087, 9.934, 19.023], [11.831, 4.299, 17.322], [7.892, 2.712, 20.345], [9.302, 4.326, 23.021], [9.306, 9.575, 23.015], [4.018, 6.16, 21.11], [4.052, 6.813, 24.784], [10.621, 2.503, 19.604], [4.048, 1.559, 24.769], [2.301, 4.327, 23.026], [7.555, 6.81, 24.778], [7.365, 4.28, 19.112], [11.694, 7.273, 15.977], [5.797, 4.323, 23.016], [9.3, 2.854, 24.408], [11.049, 4.003, 24.84], [5.982, 1.794, 20.687], [2.656, 0.851, 18.704], [2.298, 6.855, 22.83], [4.5, 8.57, 14.282], [6.667, 0.41, 16.121], [2.12, 0.773, 15.2], [11.099, 9.319, 18.223], [4.337, 6.322, 12.859], [5.886, 0.566, 19.038], [4.095, 6.06, 16.777], [9.069, 0.118, 14.31], [6.056, 10.156, 10.081], [4.097, 3.122, 17.652], [6.397, 7.151, 15.585], [9.614, 2.208, 17.039], [10.899, 8.114, 13.578], [6.961, 6.647, 12.146], [4.259, 1.128, 11.832], [5.834, 4.704, 14.844], [1.962, 4.912, 13.812], [8.934, 6.437, 16.419]]}, "run_times": ["melt and quench of 2 cells with the learned potential PET-MAD, 64 runs (162 atoms): 3,650 to 7,437 s each on 4 vCPUs (AMD EPYC).", "r²SCAN relaxation, 106 runs (162 atoms): 187 to 972 s each on 16 vCPUs (AMD EPYC, Intel Xeon).", "HSE06 single point, 4 runs (162 atoms): 448 to 1,031 s each on 16 vCPUs (AMD EPYC, Intel Xeon).", "r²SCAN relaxation (162 atoms): 435 s on 16 vCPUs (AMD EPYC)."]}